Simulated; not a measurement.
{"formula": "CoBr2", "space_group": "P-3m1", "property": "surface energy and band edges", "of": {"face": "(1 0 -1 1)", "termination": "Br, with Co at 1.63 Å beneath it as cut"}, "method": {"name": "r²SCAN+U+rVV10 (U = 2.3 eV on Co) on a slab, with HSE06 for the band edges that are marked so", "program": "dft", "known_error": "Magnets with a gap are untested, and on ten faces of other crystals ionisation energies were on average 0.8 eV too low in r²SCAN and 0.4 eV off in HSE06, and up to 1.7 and 1.1 too low. No slab in those tests had a U."}, "notes": ["The slab was started in the crystal's magnetic order, and no other was tried at the face.", "The band edges are the crystal's own, and leave out the face's states in the gap.", "Layers, chains or molecules can stay where the learned potential left them, with forces under the limit, so the outer atoms' moves are unsure.", "The moments are sizes, for each element's outermost atoms, however deep those lie. Each is within a sphere whose radius is about 0.4 of its atom's shortest bond, so a change in that bond at the face changes the value by that alone.", "The cut isn't flat, but goes round some atoms.", "The cut breaks 7.7 Co–Br (2.60 Å) bonds per nm², for the two new faces together.", "In the slab's middle, the orbitals that have a U started from the crystal's own filling. Near its faces they went on from a thinner slab's, which had started from that too. The free atoms were slightly shaken. The outer ions' other fillings weren't searched, and one may lie lower.", "The slab is bare and stoichiometric. A learned potential (PET-OMat) chose its cut and starting positions, from which r²SCAN+U+rVV10 relaxed it, with its middle held. A reconstruction may have been missed.", "The remaining notes are on the crystal's structure and ground state.", "In our tests on five chlorides and bromides, the gap in r²SCAN with a U was up to 1.5 eV too narrow.", "r²SCAN+U+rVV10 can choose the wrong magnetic order, or give one to a crystal that really has none."], "caution": "Some of these results are doubtful; see the notes after them.", "values": {"surface_energy_J_per_m2": 0.35, "ionisation_energy_eV": 7.47, "electron_affinity_eV": 4.81, "ionisation_energy_hse06_eV": 7.92, "electron_affinity_hse06_eV": 4.38, "gap_at_face_eV": 2.34, "filled_surface_states_above_valence_top_eV": 0.31, "tensile_surface_stress_averaged_over_directions_N_per_m": 0.5, "outer_atoms_move_out_from_slab_middle_A": {"Br": -0.01}, "moment_within_spheres_of_topmost_atoms_μB": {"Co": 2.64}, "their_moment_within_spheres_in_the_crystal_μB": {"Co": 2.66}}, "structure": {"cell": {"a": 3.745, "c": 6.101}, "sites": [["Co", "1a", 0, 0, 0], ["Br", "2d", "1/3", "2/3", 0.2356]], "relaxed_in": "r²SCAN+U+rVV10 (U = 2.3 eV on Co)", "starting_structure": "a calculated one from the Materials Project", "slab": {"atoms": 36, "thickness_A": 17.2, "surface_cell": {"a": 3.74, "b": 13.82, "gamma": 90.0}}}, "ground_state": {"method": "r²SCAN+U+rVV10", "program": "dft", "energy_above_hull_meV_per_atom": 0, "magnetic_order": "antiferromagnetic"}, "notes_on_the_results": {"notes": ["In HSE06 the crystal and the slab may have their open shells in different states, so its band edges are less sure.", "Another cut of this face gives 0.56 J/m²."]}, "run_times": {"this_property": ["The learned potential PET-OMat, first guess at the structure, which DFT may not use (6 atoms): 12 s on 4 vCPUs (AMD EPYC).", "The learned potential PET-OMat, screening and relaxations of candidate slabs, 3 runs (at most 96 atoms): from 32 s (1 face) to 2.4 min (12 faces) on 16 vCPUs (AMD EPYC), summing to 3.8 min.", "r²SCAN+U+rVV10 relaxation in a fixed cell, 12 runs (spin-polarised): from 11 s (6 atoms, 25 k-points, cell with vacuum, 4 steps) to 6.0 min (48 atoms, 6 k-points, cell with vacuum, 5 steps) on 16 vCPUs (AMD EPYC), summing to 18 min.", "r²SCAN+U+rVV10 single point, 5 runs (6 atoms, spin-polarised): from 7 s (72 k-points) to 18 s (36 k-points, cell with vacuum) on 4 vCPUs (AMD EPYC), summing to 62 s.", "r²SCAN+U+rVV10 single point, 11 runs (spin-polarised): from 7 s (12 atoms, 54 k-points) to 2.1 min (72 atoms, 6 k-points, cell with vacuum) on 16 vCPUs (AMD EPYC), summing to 7.5 min.", "r²SCAN+U+rVV10 single point with band energies, 4 runs (spin-polarised, cell with vacuum): from 26 s (12 atoms, 36 k-points, bands at 56 k-points) to 5.9 min (72 atoms, 6 k-points, bands at 17 k-points) on 16 vCPUs (AMD EPYC), summing to 12 min.", "r²SCAN+U+rVV10 single point with band energies (6 atoms, 72 k-points, bands at 1 k-point, spin-polarised): 8 s on 4 vCPUs (AMD EPYC).", "HSE06 single point with band energies (6 atoms, 72 k-points, bands at 1 k-point, spin-polarised): 12 s on 16 vCPUs (AMD EPYC).", "HSE06 single point, 3 runs (spin-polarised, cell with vacuum): from 2.2 min (6 atoms, 16 k-points) to 19 min (24 atoms, 4 k-points) on 16 vCPUs (AMD EPYC), summing to 40 min.", "HSE06 single point, with its SCF unconverged, 2 runs (48 atoms, 2 k-points, spin-polarised, cell with vacuum): 12 to 16 min each on 16 vCPUs (AMD EPYC).", "Together these used 29 vCPU-hours.", "These runs were for 4 cuts of its faces together."]}}